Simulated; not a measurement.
{"formula": "Pt3Sn2Ge2", "space_group": "C2/m", "property": "orbital make-up of the electronic states", "method": {"name": "r²SCAN, with Löwdin's projections of the states", "program": "our DFT code", "known_error": "In our tests on 61 crystals, our DFT code and VASP agreed within 0.05 eV on a centre and 1 point on a share nine times in ten, but another choice of orbitals often changes a share by 10 to 60% of itself, and typically moves a centre by 0.1 eV, or by 0.3 for an early metal's d and 0.7 for a metal's p."}, "notes": ["Our DFT code projects the states on free atoms' orbitals, made orthogonal by Löwdin's method, and our own script averages over energy, so counts and shares are approximate.", "A shell's centre is the mean energy of the middle 80% of its filled states, over all its element's atoms, and its marks are the means around their 10% and 90% points. Its count includes its share of the bonds, so a formally empty shell has one too.", "Energies are from the Fermi level, and states are counted down to −12 eV, or −17 for Sn 5s, Sn 5p, Ge 4s and Ge 4p. A shell may have gaps between its marks, so its centre is a mean and needn't be a level. Weight in a distant band can pull a mark far out, and the centre too.", "Densities of states are of both spins, and are converged to about 5%, except beside narrow peaks and in dips. Those at the Fermi level are averaged over about 0.1 eV, so beside a steep edge they take in its tail.", "The rest of the states lies in shells that aren't named, such as most elements' outer s, or in no orbital, as between the atoms. Most metals' empty p shells aren't projected on, so their neighbours' counts and shares take in part of that weight.", "These states are calculated without spin–orbit coupling, which would split Pt 5d and Sn 5p."], "structure": {"cell": {"a": 12.631, "b": 3.913, "c": 6.377, "beta": 117.51}, "sites": [["Pt", "2a", 0, 0, 0], ["Pt", "4i", 0.2489, 0, 0.2205], ["Sn", "4i", 0.1179, 0, 0.4864], ["Ge", "4i", 0.3816, 0, 0.0364]], "relaxed_in": "r²SCAN", "starting_structure": "a calculated one from the Alexandria database"}, "values": {"filled_shells": {"Pt 5d": {"electrons_per_atom": 9.0, "centre_eV": -3.98, "lower_mark_eV": -6.2, "upper_mark_eV": -2.2}, "Sn 5s": {"electrons_per_atom": 1.5, "centre_eV": -7.33, "lower_mark_eV": -9.4, "upper_mark_eV": -2.4}, "Sn 5p": {"electrons_per_atom": 2.4, "centre_eV": -3.34, "lower_mark_eV": -7.4, "upper_mark_eV": -0.7}, "Ge 4s": {"electrons_per_atom": 1.6, "centre_eV": -8.9, "lower_mark_eV": -11.2, "upper_mark_eV": -2.2}, "Ge 4p": {"electrons_per_atom": 2.6, "centre_eV": -4.09, "lower_mark_eV": -7.5, "upper_mark_eV": -0.7}}, "states_at_the_fermi_level_per_eV_per_atom": 0.33, "mean_states_per_eV_per_atom_in_ranges_from_the_fermi_level": {"−1.5 to 0 eV": 0.39, "−0.3 to 0 eV": 0.33, "0 to 0.3 eV": 0.35, "0 to 1.5 eV": 0.34}, "shares_at_the_fermi_level_percent": {"Ge 4p": 31, "Sn 5p": 28, "Pt 5d": 26, "Sn 5s": 5, "Ge 4s": 4, "the rest": 6}, "states_at_the_fermi_level_per_eV_per_atom_of_its_element": {"Pt 5d": 0.21, "Sn 5s": 0.056, "Sn 5p": 0.33, "Ge 4s": 0.047, "Ge 4p": 0.36}}, "ground_state": {"method": "r²SCAN", "program": "our DFT code", "energy_above_hull_meV_per_atom": 63, "magnetic_order": "none"}, "notes_on_the_results": {"notes": ["Within 1.5 eV of the Fermi level the density of states, per eV and atom and averaged over about 0.1 eV, is highest (0.44) at −0.90 eV. Within 1.5 eV of the Fermi level it is lowest (0.28) at +0.55 eV."]}, "run_times": {"this_property": ["Our DFT code, r²SCAN single point with density of states (7 atoms, 700 k-points, 3,888-point k-mesh for the density of states): 47 s on 16 vCPUs (AMD EPYC)."]}}